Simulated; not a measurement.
{"formula": "W10O29", "space_group": "P2/m", "property": "relaxed structure and ground state", "method": {"name": "rVV10", "program": "VASP 6.6.1", "in_general": "The crystal is relaxed with density functional theory in VASP, a plane-wave PAW code, using rVV10, a nonlocal van der Waals functional, with spin. DFT starts from a learned potential's guess (PET-MAD or PET-OMat) where that lies near the starting structure, and from the starting structure too where the guess goes far. A few collinear magnetic orders are tried wherever a moment survives, and the relaxation keeps the starting symmetry unless such an order lowers it. All this is at 0 K, for perfectly ordered crystals, without zero-point energy, spin–orbit coupling or a Hubbard U. VASP gives the energies, forces and stresses, and our own optimiser moves the atoms and the cell, with the stress corrected for the finite cutoff."}, "values": {"volume_Å3_per_atom": 14.29, "density_g_per_cm3": 6.86, "formation_energy_eV_per_atom": -2.324, "band_gap_eV": 0.0, "magnetic_order": "none"}, "structure": {"cell": {"a": 12.204, "b": 3.826, "c": 23.95, "beta": 94.44}, "sites": [["W", "2m", 0.017, 0, 0.8232], ["W", "2m", 0.1136, 0, 0.3294], ["W", "2m", 0.1444, 0, 0.9736], ["W", "2m", 0.1764, 0, 0.6193], ["W", "2m", 0.2334, 0, 0.4856], ["W", "2m", 0.2718, 0, 0.1237], ["W", "2m", 0.308, 0, 0.7729], ["W", "2m", 0.3998, 0, 0.2758], ["W", "2m", 0.436, 0, 0.9249], ["W", "2m", 0.4746, 0, 0.5682], ["O", "1a", 0, 0, 0], ["O", "1d", 0.5, 0, 0], ["O", "2m", 0.0355, 0, 0.6393], ["O", "2m", 0.0519, 0, 0.2585], ["O", "2m", 0.0832, 0, 0.8955], ["O", "2m", 0.1222, 0, 0.5319], ["O", "2m", 0.1258, 0, 0.1532], ["O", "2m", 0.1615, 0, 0.7906], ["O", "2m", 0.1697, 0, 0.4159], ["O", "2m", 0.2093, 0, 0.0505], ["O", "2m", 0.2521, 0, 0.6868], ["O", "2m", 0.2594, 0, 0.3126], ["O", "2m", 0.2913, 0, 0.9486], ["O", "2m", 0.3195, 0, 0.574], ["O", "2m", 0.3332, 0, 0.2061], ["O", "2m", 0.3691, 0, 0.845], ["O", "2m", 0.4007, 0, 0.479], ["O", "2m", 0.418, 0, 0.1031], ["O", "2m", 0.4557, 0, 0.7435], ["O", "2m", 0.4676, 0, 0.3616], ["O", "2n", 0.0181, 0.5, 0.8181], ["O", "2n", 0.1129, 0.5, 0.3378], ["O", "2n", 0.1447, 0.5, 0.9732], ["O", "2n", 0.1794, 0.5, 0.6109], ["O", "2n", 0.2514, 0.5, 0.4882], ["O", "2n", 0.2715, 0.5, 0.1282], ["O", "2n", 0.308, 0.5, 0.766], ["O", "2n", 0.4014, 0.5, 0.2841], ["O", "2n", 0.4367, 0.5, 0.9223], ["O", "2n", 0.4732, 0.5, 0.5624]], "relaxed_in": "rVV10", "starting_structure": "a measured one from the Crystallography Open Database", "before_relaxation": {"space_group": "P2/m", "cell": {"a": 12.1, "b": 3.78, "c": 23.4, "beta": 95}, "sites": [["W", "2m", 0.019, 0, 0.822], ["W", "2m", 0.11, 0, 0.331], ["W", "2m", 0.147, 0, 0.974], ["W", "2m", 0.178, 0, 0.618], ["W", "2m", 0.24, 0, 0.483], ["W", "2m", 0.273, 0, 0.128], ["W", "2m", 0.308, 0, 0.771], ["W", "2m", 0.403, 0, 0.28], ["W", "2m", 0.437, 0, 0.923], ["W", "2m", 0.47, 0, 0.568], ["O", "1a", 0, 0, 0], ["O", "1d", 0.5, 0, 0], ["O", "2m", 0.034, 0, 0.643], ["O", "2m", 0.046, 0, 0.255], ["O", "2m", 0.083, 0, 0.898], ["O", "2m", 0.105, 0, 0.525], ["O", "2m", 0.127, 0, 0.153], ["O", "2m", 0.163, 0, 0.796], ["O", "2m", 0.175, 0, 0.407], ["O", "2m", 0.21, 0, 0.051], ["O", "2m", 0.243, 0, 0.694], ["O", "2m", 0.257, 0, 0.306], ["O", "2m", 0.292, 0, 0.948], ["O", "2m", 0.313, 0, 0.578], ["O", "2m", 0.338, 0, 0.204], ["O", "2m", 0.372, 0, 0.847], ["O", "2m", 0.4, 0, 0.474], ["O", "2m", 0.418, 0, 0.103], ["O", "2m", 0.452, 0, 0.745], ["O", "2m", 0.467, 0, 0.356], ["O", "2n", 0.019, 0.5, 0.822], ["O", "2n", 0.11, 0.5, 0.331], ["O", "2n", 0.147, 0.5, 0.974], ["O", "2n", 0.178, 0.5, 0.618], ["O", "2n", 0.24, 0.5, 0.483], ["O", "2n", 0.273, 0.5, 0.128], ["O", "2n", 0.308, 0.5, 0.771], ["O", "2n", 0.403, 0.5, 0.28], ["O", "2n", 0.437, 0.5, 0.923], ["O", "2n", 0.47, 0.5, 0.568]]}}, "measured": ["Measured at an unlisted temperature: a = 12.100 Å, b = 3.780 Å, c = 23.400 Å and β = 95.00° (Arkiv foer Kemi 1, 513, 1949; COD 1538317). The relaxed volume is 4.6% larger. In the measured cell, the relaxed fractional coordinates put every atom within 0.26 Å of its measured place. One W atom's nearest neighbours in the measured crystal include O at 1.88 Å, and in the relaxed one those two lie 2.16 Å apart."], "notes_on_the_results": {"notes": ["Relaxed W₁₀O₂₉: space group P2/m, 78 atoms in the primitive cell, 14.29 Å³ per atom, 6.86 g/cm³", "Neighbours: W1, W2, W3, W6, W7, W8 and W9 have 6 O at 1.80 to 2.16 Å [WO₆ octahedron, uneven bonds, angles 82 to 98°]. W4 and W5 have 6 O at 1.79 to 2.29 Å [WO₆ octahedron, uneven bonds, angles 72 to 107°]. W10 has 6 O (5 at 1.77 to 1.97 and 1 at 2.25 Å) [WO₆ octahedron, uneven bonds, angles 74 to 106°]. O1, O2, O3, O5, O7, O8, O10, O12, O13, O16, O18, O19, O21, O22, O23, O24, O25, O26, O27, O28, O29 and O30 have 2 W at 1.82 to 2.02 Å (166 to 180° apart). O4, O9, O11, O15 and O20 have 2 W (1 at 1.77 to 1.80 and 1 at 2.06 to 2.16 Å) (168 to 179° apart). O6 has 2 W at 1.82 and 2.14 Å (114° apart). O14 and O17 have 3 W at 1.91 to 2.29 Å. The shortest W–W distance is 3.33 Å.", "DFT ends in this structure both from the starting structure and from a learned potential's guess.", "Formation energy: −2.324 eV per atom, from bcc W (space group Im-3m) and O₂ molecules.", "Magnetism: no moments. No lower state came from starting with parallel or opposed spins. A doubled cell would be over our limit of 80 atoms, and so spins that are one cell apart couldn't be opposed, as in W–W pairs at 3.83 Å. Moments that survive only when those are opposed would have been missed.", "Band gap (rVV10): none, so it is a metal. Its Fermi level lies about 0.5 eV above a gap of about 0.8 eV, with 4 electrons between them for every 78 atoms. The density of states at the Fermi level, averaged over about 0.1 eV, is 0.11 per eV per atom."]}, "run_times": {"this_calculation": ["The learned potential PET-MAD, first guess at the structure, which DFT may not use (78 atoms): 38 s on 4 vCPUs (AMD EPYC).", "VASP, rVV10 single point, 11 runs (78 atoms): from 19 min (8 k-points, spin-polarised, light settings) to 1.8 h (21 k-points, spin-polarised, light settings) on 32 vCPUs, summing to 6.8 h.", "The learned potential PET-OMat, finite-difference Hessian to precondition DFT's relaxation, 2 runs (78 atoms): 30 to 41 s each on 4 vCPUs (Intel Xeon).", "VASP, rVV10 relaxation, 2 runs (78 atoms): 6.6 h (20 k-points, 18 steps) and 8.1 h (10 k-points, 16 steps) on 32 vCPUs.", "VASP, rVV10 single point with band energies (78 atoms, 40 k-points, bands at 55 k-points): 4.1 h on 32 vCPUs (AMD EPYC).", "Together these used 821 vCPU-hours."]}}